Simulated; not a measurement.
{"formula": "NpOs2Si2", "space_group": "I4/mmm", "property": "Mössbauer parameters", "of": {"nucleus": "189Os"}, "method": {"name": "r²SCAN", "program": "dft", "known_error": "These runs use the DFT code's usual PAW data, as the ground state did."}, "notes": ["The parameters are for atoms at rest. Velocities are for the γ ray of 36.2 keV. The coupling is eQVzz, for the ground level's tabulated quadrupole moment Q of +860 mb (Stone, IAEA, INDC(NDS)-0833, 2021).", "The hyperfine field rests on the calculated magnetic order, leaves out its orbital and dipolar parts, which can be as large, and isn't given as a value. It has hardly been tested at this nucleus, and may be several times off.", "The isomer shift is against a source of ¹⁸⁹Ir, from the density at the nucleus by a straight line that is fitted to the measured shifts of 5 sites. So few sites, none of them in an alloy, make the known error itself unsure, and three of them are complex ions, which we calculated in salts of our own choice. We haven't compared this nucleus's calculated couplings with measured ones.", "Spin–orbit coupling is left out, which can move the gradients at and beside Np and Os. In our tests it moved some heavy elements' by next to nothing, and Bi's in Bi₂Se₃ by over half.", "The gradients are those of the magnetic state, whose order, uneven filling of the orbitals or slight distortion can give a site a gradient or an asymmetry that the structure's symmetry forbids.", "The remaining notes are on the crystal's structure and ground state.", "A partly filled 5f shell has several states in r²SCAN, and a calculation can end in one that is up to 0.1 eV per atom above the lowest, with another gap and another ranking of the magnetic orders. In our tests, r²SCAN's volumes for metals with moments on uranium, plutonium or americium ran from 6% too small to 15% too large.", "The ground state's moments on neptunium are the spins alone, without the orbital moments that spin–orbit coupling brings. The real moments on neptunium, and their order, may be quite different, and in many such metals they vanish.", "DFT can miss strong correlation in the 5f bands of neptunium, so the real states at the Fermi level may be quite different.", "r²SCAN can give a metal moments that are too large, or that the real one lacks, and can choose the wrong order."], "caution": "Some of these results are doubtful; see the notes after them.", "structure": {"cell": {"a": 4.183, "c": 9.662}, "sites": [["Np", "2a", 0, 0, 0], ["Os", "4d", 0, 0.5, 0.25], ["Si", "4e", 0, 0, 0.3699]], "relaxed_in": "r²SCAN", "starting_structure": "a calculated one from the Materials Project"}, "values": {"sites": {"Os": {"isomer_shift_mm_per_s": 0.06, "quadrupole_coupling_mm_per_s": 9.76, "Vzz_1e21_V_per_m2": 13.7, "asymmetry": 0.09, "Vzz_axis": "along c", "contact_hyperfine_field_T": null}}}, "ground_state": {"method": "r²SCAN", "program": "dft", "energy_above_hull_meV_per_atom": 0, "magnetic_order": "ferromagnetic", "kind_of_order_is_decided_in_this_method": false}, "notes_on_the_results": {"notes": ["At Os, a coarser mesh of k-points changes the quadrupole coupling by 0.81 mm/s.", "At Os the calculation gives a contact hyperfine field of −15.9 T, counted as positive along the crystal's net spin moment.", "By Löwdin's projections in the DFT code, Os's d orbitals hold 7.19 electrons, and dxy + dx²−y² − (dxz + dyz)/2 − dz² is −0.13, with z along the axis of Vzz. These counts move charge from anions to cations, so they compare only between sites with like neighbours, and to about 0.03 electron. A positive imbalance makes Vzz more positive, but uneven p orbitals, which aren't counted, often outweigh it."]}, "run_times": {"this_property": ["r²SCAN single point with electric field gradients (10 atoms, 2,400 k-points, spin-polarised): 3.0 min on 16 vCPUs (Intel Xeon).", "r²SCAN single point with electric field gradients on a coarser k-mesh as a check (10 atoms, 11×11×11 k-mesh, spin-polarised): 95 s on 16 vCPUs (Intel Xeon).", "r²SCAN single point (10 atoms, 576 k-points, spin-polarised): 2.0 min on 16 vCPUs (AMD EPYC).", "Together these used 1.8 vCPU-hours."]}}